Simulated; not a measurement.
{"material": "A free film of monoclinic (P2₁/c) Hf0.5Zr0.5O2 with (-101) faces, 3 layers of cations thick, at its crystal's own lattice, bare", "series": ["A free film of monoclinic (P2₁/c) Hf0.5Zr0.5O2 with (-101) faces, at its crystal's own lattice, bare. What changes is the thickness.", "A free film of a compound in the phase monoclinic (P2₁/c) with (-101) faces, 3 layers of cations thick, at its crystal's own lattice, bare. What changes is the compound.", "A free film of Hf0.5Zr0.5O2 with faces that come from the fluorite cube's {110}, 3 layers of cations thick, at its crystal's own lattice, bare. What changes is the phase and its face."], "method": "Plane-wave PAW DFT in VASP 6.6.1, with static nuclei and a 600 eV cutoff, on a neutral periodic film of Zr3Hf3O12 with 14 Å of vacuum and a dipole correction. It was cut from the crystal's r²SCAN+rVV10 structure (indexed on a cell of 5.107, 5.209 and 5.268 Å at 90.0°, 99.2° and 90.0°), with a face of 5.209 × 6.726 Å at 90.0°. Hf and Zr fill alternate planes, which cross the film. Energies are on a 2×1 k-mesh that is shifted off Γ. Levels are on a 2×2 one with Γ, which can miss a band's edge, and so are HSE06's energies, as differences from r²SCAN+rVV10's. One-shot HSE06 is HSE06's energy and levels on r²SCAN+rVV10's orbitals, without self-consistency. There is no vibrational energy, substrate or electrode. The learned potential PET-MAD, with an electrostatic term of ours, relaxed 454 arrangements of a face on 1 cut between the layers of cations, with the inside held, and then 18 whole films. It also relaxed 6 starts made from the forms that like films take at another thickness or strain, in a smaller cell or in a like compound, or from its own with Hf and Zr exchanged. With steps from PET-MAD, r²SCAN+rVV10 relaxed 5 structures, and this is the lowest. The others ended +0.00, +0.00, +0.00 and +0.01 eV from it. One that only DFT keeps may have little or no barrier against leaving its phase. No larger cell was searched, and no other phase unless this film or a like one fell into it. Every atom was free, with no symmetry. The other functionals' values are single points on that structure and on its crystal's. By our own marks, a film keeps its phase if at most a twentieth of its middle layers' bonds break, as few are new, and as vectors they lie within 0.42 Å of the crystal's on average. A bond that moves by over 1.2 Å counts as broken.", "known_errors": ["r²SCAN+rVV10's bare surface energies, as means over Wulff shapes, against 17 measured on oxides, nearly all by calorimetry on powders: 28% off on average (our mark is 25%), and 7 are too large in size; the changes between them are 79% off (mark 50%), and 37 of 49 go the right way. This missed our marks. The measurements disagree too: monoclinic ZrO2 has 3.45 J/m² by its heat of solution (Radha et al., 2009), and 1.93 by that of adsorbing water (Drazin and Castro, 2015).", "r²SCAN+rVV10's shifts of the outer atoms, against 18 from diffraction on TiO2, Al2O3, MgO and ZnO: 64% off on average (our mark is 40%), and 12 are too large in size; 16 of 18 have the right sign. This missed our marks.", "The crystals' ionisation energies in HSE06, one-shot or self-consistent, against 9 from photoemission on oxides and GaN: 7% off on average (our mark is 10%), and 3 are too large in size; the changes between them are 71% off (mark 50%), and 24 of 27 go the right way. This missed our marks.", "A search with twice the effort, from another seed, found a lower form, by over 0.02 J/m², in 0 of 40 bare films that keep their phase. The largest gain was 0.00 J/m², or 0% of their mean surface energy.", "The records give the forms so found, but a film with no such start may have missed as much.", "In PBEsol, Quantum ESPRESSO's energies for each area differ from VASP's by 1.1% on average, in 82 of our bare films.", "On average over the 306 of our bare Hf0.5Zr0.5O2 films that had both, one-shot HSE06 differs from self-consistent HSE06 by 0.2% in the energy for each area, +0.05 eV (+0.6%) in the ionisation energy and +0.13 eV (+2.4%) in the gap."], "doubts": ["Some of these results are doubtful; see the notes after them."], "thickness_at_the_crystal's_density_nm": 0.59, "r²SCAN+rVV10_phase": "Of the 20 bonds that its middle has as cut, it has broken 2, and it has made 2 new. As vectors they lie 0.50 Å from the crystal's. The coordination there is 6.7. So it has left its phase, as it was cut.", "energies": {"about": "The film's energy over that of its crystal, for the area of its two faces, so it's their mean.", "excess_energy_J_per_m2": {"r²SCAN+rVV10": 1.57, "r²SCAN": 1.36, "PBEsol": 1.247, "LDA": 1.447, "one-shot HSE06": 1.228, "HSE06": 1.224, "spread_as_percent_of_the_main_value": 22}, "the_compound's_usual_phase": "monoclinic (P2₁/c)", "the_film's_energy_over_that_phase's_crystal_meV_per_cation": {"r²SCAN+rVV10": 1144.2, "r²SCAN": 991.2, "PBEsol": 908.7, "LDA": 1055.0, "one-shot HSE06": 895.0, "HSE06": 892.1}}, "r²SCAN+rVV10_stress": {"about": "The film's stress beyond its crystal's, as the mean of its two faces. It's positive where a face would shrink, and x is along the cell's first axis.", "excess_stress_N_per_m": {"xx": -2.65, "yy": 2.85, "xy": -0.09}}, "levels_eV": {"the_top's_vacuum_over_the_bottom's": {"r²SCAN+rVV10": 0.0, "r²SCAN": 0.0, "PBEsol": -0.01, "LDA": 0.0, "HSE06": 0.01}, "about_the_edges": "Against the vacuum beside each face. The film's own edges are its last filled and first empty levels, wherever in the film they lie.", "the_film's_own_edges": {"r²SCAN+rVV10": {"top": {"ionisation_energy": 7.17, "electron_affinity": 2.92}, "bottom": {"ionisation_energy": 7.17, "electron_affinity": 2.93}, "gap": 4.25}, "one-shot HSE06": {"top": {"ionisation_energy": 7.91, "electron_affinity": 2.45}, "bottom": {"ionisation_energy": 7.92, "electron_affinity": 2.46}, "gap": 5.46}, "HSE06": {"top": {"ionisation_energy": 7.89, "electron_affinity": 2.53}, "bottom": {"ionisation_energy": 7.88, "electron_affinity": 2.53}, "gap": 5.36}}}, "r²SCAN+rVV10_structure": {"about": "Coordinations are Hoppe's effective ones, with their weighted bond lengths. An anion's charge is Bader's, with its hydrogens'. A face's anions are those down to 1.2 Å under its outer layer of cations.", "space_group_within_0.05_A": "P1", "its_cut_leaves_two_like_faces": true, "the_crystal": {"coordination": 6.7, "bond_A": 2.134, "bader_charge_e": 2.66, "anions": ["4 O on 3 cations at 2.09 Å, -1.31 e", "4 O on 4 cations at 2.20 Å, -1.36 e"]}, "layers_of_cations_from_the_top": {"coordination": [5.1, 6.7, 5.1], "bond_A": [2.07, 2.128, 2.07], "bader_charge_e": [2.6, 2.64, 2.6]}, "spacings_between_them_A": [1.686, 1.665], "their_changes_from_the_crystal's_percent": [-14.8, -15.5], "each_face's_anions_and_any_foreign_ones_inside": {"top": ["1 O on 2 cations at 2.00 Å, -1.27 e", "3 O on 3 cations at 2.11 Å, -1.29 e"], "bottom": ["1 O on 2 cations at 2.00 Å, -1.27 e", "3 O on 3 cations at 2.11 Å, -1.29 e"]}, "cell_A": [[5.209, 0.0, 0.0], [0.0, 6.726, 0.0], [0.0, 0.0, 19.3]], "fractional_positions": {"O": "0.4947 0.1300 0.6386; 0.7467 0.6759 0.6142; 0.2660 0.6251 0.5985; 0.9041 0.3319 0.5577; 0.3936 0.2400 0.5085; 0.7642 0.9309 0.5037; 0.2363 0.8858 0.4950; 0.6006 0.5746 0.4913; 0.0903 0.4780 0.4400; 0.7332 0.1862 0.4009; 0.2517 0.1361 0.3850; 0.5079 0.6902 0.3614", "Hf": "0.5373 0.3926 0.5881; 0.0216 0.1696 0.4740; 0.5045 0.9357 0.4163", "Zr": "0.4960 0.8822 0.5847; 0.9800 0.6433 0.5242; 0.4636 0.4238 0.4093"}}, "notes_on_the_results": {"doubts": ["This film has left the phase that it was cut from, so its values are those of what it became, and its energy for each area isn't that phase's surface energy. "]}, "run_times": ["a crystal's r²SCAN+rVV10 relaxation in VASP, with steps from PET-MAD, 5 runs (12 to 24 atoms): 246 to 776 s each on 16 vCPUs (AMD EPYC, Intel Xeon).", "a search of the faces with the learned potential PET-MAD, 2 runs (18 atoms): 106 to 283 s each on 16 vCPUs (AMD EPYC, Intel Xeon).", "a film's r²SCAN+rVV10 relaxation in VASP, with steps from PET-MAD, 5 runs (18 atoms): 183 to 958 s each on 8 vCPUs (AMD EPYC).", "relaxations with the learned potential PET-MAD (18 atoms): 33 s on 8 vCPUs (AMD EPYC).", "a film's single points in VASP, in r²SCAN+rVV10, r²SCAN, PBEsol and the LDA, with Bader's charges by critic2 (18 atoms): 282 s on 8 vCPUs (AMD EPYC).", "a film's one-shot HSE06 single point in VASP, after one in r²SCAN+rVV10 (18 atoms): 167 s on 16 vCPUs (AMD EPYC).", "a film's HSE06 single point in VASP, after one in r²SCAN+rVV10 (18 atoms): 630 s on 16 vCPUs (AMD EPYC).", "a crystal's single points in VASP, in r²SCAN+rVV10, r²SCAN, PBEsol and the LDA, with Bader's charges by critic2 (12 atoms): 119 s on 8 vCPUs (Intel Xeon).", "a crystal's one-shot HSE06 single point in VASP, after one in r²SCAN+rVV10, 2 runs (12 atoms): 100 to 210 s each on 8 vCPUs (AMD EPYC, Intel Xeon).", "a crystal's HSE06 single point in VASP, after one in r²SCAN+rVV10 (12 atoms): 904 s on 16 vCPUs (AMD EPYC).", "a crystal's single points in VASP, in r²SCAN+rVV10, r²SCAN, PBEsol and the LDA, with Bader's charges by critic2 (12 atoms): 322 s on 16 vCPUs (AMD EPYC).", "a crystal's HSE06 single point in VASP, after one in r²SCAN+rVV10 (12 atoms): 929 s on 32 vCPUs (AMD EPYC)."]}